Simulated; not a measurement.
{"formula": "ScMg2Zn3", "space_group": "P4/mmm", "property": "Bader charges", "method": {"name": "r²SCAN, with Bader's analysis of the density", "program": "our DFT code", "known_error": "In our tests on over 100 crystals, our DFT code's and VASP's mean charges of an element differed by 0.01 e in the median, and by about 0.3 e at most, in perchlorates, where our DFT code's match a calculation with all the electrons."}, "notes": ["Sites are numbered by element in the order of the structure's list, and are given only where an element's atoms differ by 0.05 e or more.", "A Bader charge is not an oxidation state: in a salt it's usually smaller, and in an alloy it also counts how the atoms share the space.", "Our own script averages the atoms' charges, and gives any maximum of the density on a bond between two like atoms of a non-metal or metalloid to those atoms.", "Electrons between the atoms, as in an electride, count as an atom's unless the density has a maximum there."], "caution": "The crystal's structure or ground state is in some doubt; see the notes after the results.", "values": {"mean_charges_e": {"Sc": 1.37, "Mg": 1.53, "Zn": -1.48}, "charges_of_unlike_sites_e": {"Zn1": -1.6, "Zn2": -1.42}, "mean_basin_volumes_Å3": {"Sc": 12.5, "Mg": 6.4, "Zn": 26.8}}, "structure": {"cell": {"a": 3.22, "c": 10.209}, "sites": [["Sc", "1a", 0, 0, 0], ["Mg", "2g", 0, 0, 0.3357], ["Zn", "1d", 0.5, 0.5, 0.5], ["Zn", "2h", 0.5, 0.5, 0.1731]], "relaxed_in": "r²SCAN", "starting_structure": "a calculated one from the Alexandria database"}, "ground_state": {"method": "r²SCAN", "program": "our DFT code", "energy_above_hull_meV_per_atom": 64, "magnetic_order": "ferromagnetic", "kind_of_order_is_decided_in_this_method": false}, "notes_on_the_results": {"notes": ["The remaining notes are on the crystal's structure and ground state.", "The magnetic order is undecided, since the lowest states are too close to rank with confidence. DFT often gives a metal weak moments that the real one lacks, so this one's may not be real."]}, "run_times": {"this_property": ["Our DFT code, r²SCAN single point with Bader charges (6 atoms, 968 k-points, spin-polarised): 49 s on 4 vCPUs (Intel Xeon)."]}}